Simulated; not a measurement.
{"formula": "Cs2Ca2Be3F12", "space_group": "P2_13", "property": "band gap under pressure", "method": {"name": "r²SCAN, from cells of slightly less and more volume with the shape and atoms relaxed, at 0 K", "program": "dft", "known_error": "In our tests of r²SCAN on nine mostly stiff crystals without moments, the gap's dE/d ln V was on average 1.0 eV from the measured one and its dE/dP 7 meV per GPa, though a soft crystal's error per GPa can be many times that."}, "notes": ["The remaining notes are on the crystal's structure and ground state.", "The gap of a halide in r²SCAN is typically 25 to 35% too narrow, by our tests."], "structure": {"cell": {"a": 10.644}, "sites": [["Cs", "4a", 0.0633, 0.0633, 0.0633], ["Cs", "4a", 0.2944, 0.2944, 0.2944], ["Ca", "4a", 0.5808, 0.5808, 0.5808], ["Ca", "4a", 0.8424, 0.8424, 0.8424], ["Be", "12b", 0.0311, 0.7382, 0.1247], ["F", "12b", 0.0032, 0.1004, 0.3475], ["F", "12b", 0.022, 0.9429, 0.7926], ["F", "12b", 0.012, 0.8175, 0.246], ["F", "12b", 0.0801, 0.169, 0.7496]], "relaxed_in": "r²SCAN", "starting_structure": "a measured one from the Crystallography Open Database"}, "values": {"gap_slope_with_pressure_meV_per_GPa": 150, "gap_slope_with_log_volume_eV": -4.45, "least_direct_gap_slope_with_log_volume_eV": -4.47, "hydrostatic_bulk_modulus_GPa": 29.6}, "ground_state": {"method": "r²SCAN", "program": "dft", "energy_above_hull_meV_per_atom": 0, "band_gap_eV": 8.09, "magnetic_order": "none"}, "notes_on_the_results": {"notes": ["With 2% less and more volume (steps of 0.02 in ln V), and the shape and atoms relaxed, the pressure changes by +0.60 and −0.59 GPa, which is a bulk modulus of 29.6 GPa.", "The r²SCAN gap changes by +87 meV when squeezed and by −91 meV when stretched, so dE/d ln V is −4.45 eV and dE/dP is 150.4 meV per GPa.", "The least direct gap changes by +88 meV when squeezed and by −91 meV when stretched, so its dE/d ln V is −4.47 eV and its dE/dP is 151.2 meV per GPa."]}, "run_times": {"this_property": ["r²SCAN relaxation in a fixed cell, 3 runs (76 atoms, 32 k-points): from 49 s (5 steps) to 80 s (2 steps) on 16 vCPUs, summing to 3.0 min.", "r²SCAN single point with band energies, 3 runs (76 atoms, 3×3×3 k-mesh): from 62 s (bands at 25 k-points) to 71 s (bands at 26 k-points) on 16 vCPUs (AMD EPYC), summing to 3.3 min.", "Together these used 1.7 vCPU-hours."]}}